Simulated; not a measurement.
{"formula": "Gd4Si2O7Se3", "space_group": "I4_1/amd", "property": "Bader charges", "method": {"name": "r²SCAN, with Bader's analysis of the density", "program": "our DFT code", "known_error": "In our tests on over 100 crystals, our DFT code's and VASP's mean charges of an element differed by 0.01 e in the median, and by about 0.3 e at most, in perchlorates, where our DFT code's match a calculation with all the electrons."}, "notes": ["Sites are numbered by element in the order of the structure's list, and are given only where an element's atoms differ by 0.05 e or more.", "A Bader charge is not an oxidation state: in a salt it's usually smaller, and in an alloy it also counts how the atoms share the space.", "Our own script averages the atoms' charges, and gives any maximum of the density on a bond between two like atoms of a non-metal or metalloid to those atoms.", "The remaining notes are on the crystal's structure and ground state.", "The gap in r²SCAN is typically 20 to 30% too narrow, by our tests.", "r²SCAN can choose the wrong magnetic order, or give one to a crystal that really has none."], "caution": "The crystal's structure or ground state is in some doubt; see the notes after the results.", "structure": {"origin_choice": 2, "cell": {"a": 11.934, "c": 14.125}, "sites": [["Gd", "16g", 0.1723, 0.4223, 0.875], ["Gd", "16h", 0, 0.0105, 0.3333], ["Si", "16h", 0, 0.1255, 0.0934], ["O", "8e", 0, 0.25, 0.1418], ["O", "16h", 0, 0.0209, 0.1695], ["O", "32i", 0.1199, 0.1094, 0.0402], ["Se", "4a", 0, 0.75, 0.125], ["Se", "4b", 0, 0.25, 0.375], ["Se", "16f", 0.3545, 0, 0]], "relaxed_in": "r²SCAN", "starting_structure": "a calculated one from the Materials Project"}, "values": {"mean_charges_e": {"Gd": 2.08, "Si": 3.31, "O": -1.6, "Se": -1.24}, "charges_of_unlike_sites_e": {"O1": -1.71, "O2": -1.57, "O3": -1.59}, "mean_basin_volumes_Å3": {"Gd": 15.3, "Si": 2.8, "O": 13.6, "Se": 29.8}}, "ground_state": {"method": "r²SCAN", "program": "our DFT code", "energy_above_hull_meV_per_atom": 0, "magnetic_order": "ferrimagnetic", "kind_of_order_is_decided_in_this_method": false}, "notes_on_the_results": {"notes": ["The remaining notes are on the crystal's structure and ground state.", "The magnetic order is undecided, since the lowest states are too close to rank with confidence. Its opposed Gd moments are equal, as in an antiferromagnet, and it counts as ferrimagnetic only because no symmetry relates their sites."]}, "run_times": {"this_property": ["Our DFT code, r²SCAN single point with Bader charges (64 atoms, 4×4×4 k-mesh, spin-polarised): 3.2 min on 16 vCPUs (AMD EPYC)."]}}